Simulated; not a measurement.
{"formula": "La3Al2RhO9", "space_group": "P-3m1", "property": "lattice thermal conductivity", "of": {"temperature_K": 300}, "method": {"name": "harmonic phonons by finite displacements in r²SCAN", "program": "Our DFT code for the forces and phonopy 4.13 for the interpolation, with our own scripts for the force constants and sums", "known_error": "In our tests of r²SCAN, 11 of 136 crystals with a measured structure had an imaginary mode, and in 7 crystals whose lowest mode was at 20i to 73i cm⁻¹, VASP's lay within 9 cm⁻¹ of it."}, "notes": ["The remaining notes are on the crystal's structure and ground state.", "In our tests on compounds of Rh, Ir, Pd, Pt or Au with oxygen or a halogen, the gap in r²SCAN was typically 30 to 50% narrower than HSE06's, which may itself be too wide."], "caution": "Some of these results are doubtful; see the notes after them.", "structure": {"cell": {"a": 5.419, "c": 6.669}, "sites": [["La", "1a", 0, 0, 0], ["La", "2d", "1/3", "2/3", 0.3372], ["Al", "2d", "1/3", "2/3", 0.8431], ["Rh", "1b", 0, 0, 0.5], ["O", "3e", 0.5, 0, 0], ["O", "6i", 0.1722, 0.8278, 0.6757]], "relaxed_in": "r²SCAN", "starting_structure": "a calculated one from the Alexandria database"}, "values": {"conductivity_W_per_m_K": null}, "ground_state": {"method": "r²SCAN", "program": "our DFT code", "energy_above_hull_meV_per_atom": 43, "magnetic_order": "none"}, "notes_on_the_results": {"notes": ["No conductivity was calculated, since the Boltzmann equation needs every phonon to be real.", "There are imaginary modes at 4 of the 4 wavevectors that were calculated. The lowest calculated mode is 185i cm⁻¹ at A. It has 100% of its kinetic energy on O, and moves the atoms mostly perpendicular to c. O moves furthest. So the crystal would distort at 0 K, unless zero-point motion prevents it. Heat can make such a structure stable, which harmonic phonons can't show."]}, "run_times": {"this_property": ["Our DFT code, r²SCAN single point (15 atoms, 144 k-points): 13 s on 4 vCPUs (AMD EPYC).", "Our DFT code, r²SCAN single point, 56 runs: from 11 s (15 atoms, 144 k-points) to 35 s (30 atoms, 72 k-points) on 16 vCPUs (AMD EPYC), summing to 22 min.", "Our DFT code, r²SCAN DFPT permittivity and Born charges with their ground state (15 atoms, 100 k-points, further k-points of its own for the field's response): 15 s on 16 vCPUs (AMD EPYC).", "phonopy, phonon spectrum and thermal properties from given force constants (15 atoms): 4 s on 4 vCPUs (AMD EPYC).", "phonopy, phonon density of states from given force constants (15 atoms): 3 s on 4 vCPUs (AMD EPYC).", "Together these used 6.0 vCPU-hours."]}}